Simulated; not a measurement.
{"capacitor": "A film of wurtzite ZnO (0001), 8 cation planes thick, at the polar bulk's lattice, between Ta-ended TaN(111) electrodes", "model": "It's a periodic stack at 0 K, which starts as one domain with abrupt, coherent interfaces, though the search may move their outermost anions. One slab of the electrode joins the film's top to the next image's bottom, which shorts the capacitor. The cell's area is 9.0 Å², each plane has 1 of the film's cations, and the electrodes are strained onto it. Unless a change is named, the film starts stoichiometric, in whole bilayers. Polarisation is counted from the flat, layered form's, so it points to the metal-polar face.", "method": "Plane-wave PAW DFT in VASP 6.6.1 at 520 eV, with 14 irreducible k-points, Gaussian smearing of 0.15 eV and no spin. For each face the learned potential PET-MAD proposed structures, from a basin-hopping search of the registry and the outermost atoms' places, at one orientation of the electrode. Where it found several low ones, they were ranked by three DFT steps each, in a film of 6 cation planes whose middle was held as in the bulk. The whole stack's atoms and its third cell vector were then relaxed in r²SCAN+rVV10, with PET-MAD proposing the steps. Every other method is a single point on that structure. A barrier is the distance from the Fermi level to the film's band edge, extrapolated to its outermost cations along the straight line of the electrostatic potential at its middle's atoms, whose slope is the field. In a polar (001) fluorite that line is fitted with a tail from each face, which falls to 31% a plane, so its field is the one that the middle would have without the faces' distortions. r²SCAN+rVV10's edges are those of a crystal that repeats the film's middle, on a Γ-centred mesh and without spin–orbit coupling. Each other method's edges are those, moved by its difference from r²SCAN+rVV10 in the bulk. r²SCAN+rVV10, PBEsol, LDA and RPBE, whose gaps are too small, are each self-consistent in the whole stack. The values with HSE06's edges keep r²SCAN+rVV10's potential and Fermi level in the stack. The polarisation is the Berry phase of the crystal that repeats the middle, and the displacement field adds the electrons' response to the film's field, by PBEsol's optical permittivity. A layer's offset is null where it lacks a fifth or more of the bulk's anions. A contact is a pair within 1.2 times the sum of its covalent radii, and isn't a bond where anions lie between two metals.", "known_errors": "These ideal interfaces miss our marks against measured ones, which are rough, oxidised and full of defects. Our 52 barriers with HSE06's edges are a mean of 0.6 eV (28%) off, counting three that we couldn't calculate as wholly wrong, and their changes between electrodes 0.47 eV (94%), with 71% of signs right. In GaN the Fermi level always came out too near the valence band, by up to 1.2 eV. In our own tests, HSE06 in the whole stack differed from its edges alone by a mean of 0.15 eV, and by up to 0.7 (25%). An electrode twice as thick moved two stacks' barriers by up to 0.07 eV (3%), and Quantum ESPRESSO matched VASP's PBEsol barriers to a mean of 0.01 eV (under 1%). The barriers' changes on switching also miss our mark. Eight are a mean of 0.7 eV (130%) from measured ones, which is worse than guessing no change. SrRuO₃'s screening length on BaTiO₃ is 2.1 and 3.4 times two measured ones. An electrode twice as thick moved two stacks' changes by 0.05 eV (14 and 10%). Faces of nearly the same energy can have very different barriers, and the search can miss a lower one. Between HfO₂, Hf₀.₅Zr₀.₅O₂ and ZrO₂ on one electrode, beyond the usual shift between those films, 30% of the barriers differed by over 0.25 eV (14% of their mean), and the worst by 2.5 eV, which can reverse the change on switching. So such a difference may come from the face that was found, and not from the film or electrode.", "numerical_checks": "The relaxation took 23 DFT points, and left a largest force of 0.027 eV/Å. A single point with spin ended with no moment over 0.05 µB. A finer k-mesh moves PBEsol's barriers by up to 0.052 eV (7.4% of its gap), and the voltage across the film from -0.016 to 0.054 V.", "doubts": ["Some of these results are doubtful; see the notes after them."], "the_film's_bulk": {"lattice": "stress-free", "atoms_in_its_cell": 4, "that_cell's_r²SCAN+rVV10_edges_A": [3.227, 3.227, 5.199], "angles_deg": [90.0, 90.0, 120.0], "gaps_eV": {"r²SCAN+rVV10": 1.19, "PBEsol": 0.71, "LDA": 0.76, "RPBE": 0.91, "HSE06": 2.55}, "the_polar_phase's_r²SCAN+rVV10_polarisation_across_the_film_uC_per_cm2": 85.2, "its_PBEsol_optical_permittivity": 4.97}, "the_electrodes": {"crystal": "rock-salt TaN", "face": "Ta-ended TaN(111)", "r²SCAN+rVV10_bulk_a_b_c_A": [4.387, 4.387, 4.387], "principal_strains_to_fit_the_film_percent": [4.0, 4.0], "atomic_planes": 7, "atoms_in_its_first_plane": {"Ta": 1}}, "on_switching": {"about": "The downward state is the upward one inverted. Each polarity has its own lowest interfaces, so these include any change in their bonding or registry, which a real electrode may not follow. The effective screening length is ε₀ times the barrier's change over the displacement field's, and is negative where that bonding outweighs the imperfect screening.", "either_electrode": {"electron_barrier_with_the_polarisation_pointing_away_less_towards_it_eV": {"r²SCAN+rVV10": -0.01, "PBEsol": 0.02, "LDA": -0.01, "RPBE": 0.01, "the_methods_agree_in_sign": "too close to tell", "PBEsol_on_a_finer_k-mesh": -0.05}, "r²SCAN+rVV10_effective_screening_length_A": 0.0}}, "polarised_upwards": {"outcome": "It stays polar, with 100% of the bulk's polarisation across its middle.", "between_the_outermost_cation_planes_A": 17.65, "barriers_at_the_bottom_and_top_eV": {"HSE06's edges on r²SCAN+rVV10's line-up": {"for_electrons": [0.3, 0.3], "for_holes": [2.26, 2.25]}, "r²SCAN+rVV10": {"for_electrons": [-0.15, -0.14], "for_holes": [1.34, 1.33]}, "PBEsol": {"for_electrons": [-0.48, -0.5], "for_holes": [1.19, 1.21]}, "LDA": {"for_electrons": [-0.47, -0.46], "for_holes": [1.23, 1.22]}, "RPBE": {"for_electrons": [-0.32, -0.33], "for_holes": [1.23, 1.24]}, "PBEsol_on_a_finer_k-mesh": {"for_electrons": [-0.5, -0.45], "for_holes": [1.21, 1.16]}}, "upward_field_in_the_film_MV_per_cm": {"r²SCAN+rVV10": 0.0, "PBEsol": -0.1, "LDA": 0.1, "RPBE": -0.1}, "r²SCAN+rVV10_in_the_middle": {"upward_polarisation_of_its_structure_at_no_field_uC_per_cm2": 84.9, "upward_displacement_field_uC_per_cm2": 85.0, "strain_across_the_film_percent": -0.1}, "r²SCAN+rVV10_cation_planes_from_the_bottom": {"height_A": [0.0, 2.62, 5.21, 7.81, 10.4, 13.0, 15.7, 17.65], "cations'_offset_above_their_layer's_anions_A": [2.38, 0.61, 0.62, 0.62, 0.62, 0.62, 0.73, -2.05], "that_offset_in_the_bulk_A": [0.63, 0.63, 0.63, 0.63, 0.63, 0.63, 0.63, 0.63], "states_at_the_Fermi_level_per_eV_and_cation": [0.26, 0.017, 0.0014, 0.00011, 0.00041, 0.0064, 0.045, 0.16], "cations'_mean_Bader_charge_e": [0.44, 1.26, 1.27, 1.27, 1.27, 1.27, 0.93, 0.27]}, "r²SCAN+rVV10_interfaces": {"bottom": {"outermost_cations_to_the_electrode's_first_plane_A": 3.45, "that_plane's_buckling_A": 0.0, "outermost_non-metals'_heights_beyond_those_cations_A": {"O": [2.38]}, "contacts_from_the_film_to_the_electrode": [{"pair": "O–Ta", "per_nm2": 33.3, "shortest_and_mean_A": [2.14, 2.15]}], "this_face_has_reacted": "The electrode took 1 of the film's O in each cell, against 1 of its cations in a plane.", "Bader_charge_of_the_electrode's_nearer_half_e_per_nm2": 13.09, "outermost_non-metals'_mean_Bader_charges_e": {"O": -1.32}, "search": "PET-MAD relaxed 192 structures, and DFT tried 4. In J/m² over the chosen one they had 0.04, 0.02, 0.05, 0.00 in r²SCAN+rVV10, roughly, and -0.01, -0.01, -0.00, 0.00 on PET-MAD."}, "top": {"outermost_cations_to_the_electrode's_first_plane_A": 3.18, "that_plane's_buckling_A": 0.0, "outermost_non-metals'_heights_beyond_those_cations_A": {"O": [2.05]}, "contacts_from_the_film_to_the_electrode": [{"pair": "O–Ta", "per_nm2": 33.3, "shortest_and_mean_A": [2.17, 2.18]}], "the_film_is_reconstructed_here": "Its outermost cations lie up to 1.8 Å from the bulk's sites.", "this_face_has_reacted": "The electrode took 1 of the film's O in each cell, against 1 of its cations in a plane.", "Bader_charge_of_the_electrode's_nearer_half_e_per_nm2": 12.14, "outermost_non-metals'_mean_Bader_charges_e": {"O": -1.35}, "search": "PET-MAD relaxed 192 structures, and DFT tried 2. In J/m² over the chosen one they had 0.00, 0.09 in r²SCAN+rVV10, roughly, and 0.00, 0.01 on PET-MAD."}}, "r²SCAN+rVV10_structure": {"formula": "Zn8O8Ta4N3", "cell_A": [[3.227, 0.0, 0.0], [-1.614, 2.795, 0.0], [-1.508, 0.986, 31.348]], "atoms_x_y_z_A": "Ta 2.97 0.09 -5.67; N 1.36 1.02 -4.55; Ta -0.24 1.95 -3.45; O 2.98 0.09 -2.38; Zn 2.97 0.13 0.00; O 2.97 0.14 2.00; Zn 1.36 1.07 2.62; O 1.34 1.08 4.59; Zn 2.96 0.14 5.21; O 2.96 0.15 7.19; Zn 1.34 1.08 7.81; O 1.36 1.07 9.78; Zn 2.97 0.14 10.40; O 2.99 0.12 12.38; Zn 1.38 1.05 13.00; O 1.40 1.04 14.97; Zn 3.01 0.11 15.70; Zn -0.14 1.95 17.65; O -0.16 1.99 19.70; Ta 3.06 0.12 20.84; N 1.46 1.06 21.91; Ta -0.14 2.00 23.04; N 3.08 0.14 24.35"}}, "notes_on_the_results": {"doubts": ["In this stack, the bottom face reacted in the search and isn't abrupt, as the electrode took 1 of the film's O in each cell, against 1 of its cations in a plane.", "In this stack, the top face reacted in the search and isn't abrupt, as the electrode took 1 of the film's O in each cell, against 1 of its cations in a plane.", "In this stack, a finer k-mesh moves PBEsol's barriers by up to 0.052 eV (7.4% of its gap), and the voltage across the film from -0.016 to 0.054 V.", "In this stack, in r²SCAN+rVV10 a band edge at a face is within 0.3 eV of the Fermi level or past it, so carriers may spill into the film and screen it more than they would with the true gap."]}, "run_times": ["r²SCAN+rVV10 relaxation of the film's bulk crystal in VASP (4 atoms): 208 s on 32 vCPUs (AMD EPYC).", "r²SCAN+rVV10, PBEsol, LDA, RPBE, TASK band edges of the film's bulk crystal in VASP (4 atoms): 60 s on 32 vCPUs (AMD EPYC).", "HSE06 band edges of the film's bulk crystal in VASP (4 atoms): 144 s on 32 vCPUs (AMD EPYC).", "r²SCAN+rVV10 Berry phases and PBEsol optical permittivity of the film's bulk crystal in VASP (4 atoms): 251 s on 32 vCPUs (AMD EPYC).", "r²SCAN+rVV10 relaxation of an electrode's bulk crystal in VASP (8 atoms): 528 s on 16 vCPUs (AMD EPYC).", "search for an interface's structure with the learned potential PET-MAD, 2 runs (15 atoms): 73 to 86 s each on 32 vCPUs (AMD EPYC, Intel Xeon).", "first relaxation of a capacitor with the learned potential PET-MAD, 6 runs (19 to 23 atoms): 11 to 20 s each on 8 vCPUs (AMD EPYC).", "r²SCAN+rVV10 relaxation of a capacitor in VASP, with steps from PET-MAD, 6 runs (19 to 23 atoms): 579 to 2,830 s each on 32 vCPUs (AMD EPYC, Intel Xeon).", "r²SCAN+rVV10 single point of a capacitor in VASP, with Bader charges by critic2 (23 atoms): 226 s on 32 vCPUs (Intel Xeon).", "PBEsol, LDA, RPBE single points of a capacitor in VASP (23 atoms): 238 s on 32 vCPUs (AMD EPYC).", "PBEsol single point of a capacitor in VASP (23 atoms): 115 s on 32 vCPUs (AMD EPYC).", "r²SCAN+rVV10 single point of a capacitor with spin in VASP (23 atoms): 370 s on 32 vCPUs (AMD EPYC).", "r²SCAN+rVV10 band edges and Berry phase of a crystal that repeats the film's middle in VASP (4 atoms): 43 s on 32 vCPUs (AMD EPYC)."]}